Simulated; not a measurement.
{"formula": "Mg5In6Sn", "space_group": "Immm", "property": "electric field gradients and quadrupole couplings", "method": {"name": "r²SCAN", "program": "dft", "known_error": "In our tests on 74 crystals, 83 quadrupole couplings of various elements lay typically 10% from the measured ones, and within 25% four times in five, though small ones can be far off."}, "notes": ["The gradients are for atoms at rest. Vzz is the tensor's principal value of largest size. A coupling is the size of eQVzz/h, for the isotope's tabulated quadrupole moment Q (Stone, IAEA, INDC(NDS)-0833, 2021). A site's number counts its element's sites in the structure's order.", "Spin–orbit coupling is left out, which can move the gradients at and beside In and Sn. In our tests it moved some heavy elements' by next to nothing, and Bi's in Bi₂Se₃ by over half."], "caution": "Some of these results are doubtful; see the notes after them.", "structure": {"cell": {"a": 4.578, "b": 8.974, "c": 13.67}, "sites": [["Mg", "2a", 0, 0, 0], ["Mg", "4i", 0, 0, 0.3415], ["Mg", "4j", 0.5, 0, 0.1728], ["In", "4h", 0, 0.266, 0.5], ["In", "8l", 0, 0.2419, 0.17], ["Sn", "2d", 0.5, 0, 0.5]], "relaxed_in": "r²SCAN", "starting_structure": "a calculated one from the Alexandria database"}, "values": {"sites": {"Mg1": {"Vzz_1e21_V_per_m2": -0.07, "asymmetry": 0.97, "isotope": "25Mg", "quadrupole_coupling_size_MHz": 0.347, "highest_NQR_line_MHz": 0.092}, "Mg2": {"Vzz_1e21_V_per_m2": 0.1, "asymmetry": 0.62, "isotope": "25Mg", "quadrupole_coupling_size_MHz": 0.475, "highest_NQR_line_MHz": 0.134}, "Mg3": {"Vzz_1e21_V_per_m2": 0.13, "asymmetry": 0.62, "isotope": "25Mg", "quadrupole_coupling_size_MHz": 0.616, "highest_NQR_line_MHz": 0.173}, "In1": {"Vzz_1e21_V_per_m2": 2.83, "asymmetry": 0.63, "Vzz_axis": "along a", "isotope": "115In", "quadrupole_coupling_size_MHz": 52.9, "highest_NQR_line_MHz": 8.52}, "In2": {"Vzz_1e21_V_per_m2": -4.7, "asymmetry": 0.56, "Vzz_axis": "at 21° to its shortest bond (to Mg)", "isotope": "115In", "quadrupole_coupling_size_MHz": 87.7, "highest_NQR_line_MHz": 14.3}, "Sn": {"Vzz_1e21_V_per_m2": 6.86, "asymmetry": 0.36}}}, "ground_state": {"method": "r²SCAN", "program": "dft", "energy_above_hull_meV_per_atom": 51, "magnetic_order": "none"}, "notes_on_the_results": {"notes": ["At In1, a coarser mesh of k-points changes the gradient by 9%.", "At In2, a coarser mesh of k-points changes the gradient by 6%.", "By Löwdin's projections, In1's p orbital along the axis of Vzz holds 0.72 electrons, and the two across it 0.87 each on average; In2's p orbital along the axis of Vzz holds 1.03 electrons, and the two across it 0.78 each on average. These counts move charge from anions to cations, so they compare only between sites with like neighbours, and to about 0.03 electron. In our tests such counts followed large changes of a gradient, but not always those of about 10%.", "At Mg1, Mg2, Mg3 and Sn, a coarser mesh of k-points may change the gradient by up to a quarter, or by 0.04 × 10²¹ V/m² where it is small.", "Where the asymmetry is near 1, Vzz's sign and axis say little."]}, "run_times": {"this_property": ["r²SCAN single point with electric field gradients, 2 runs (12 atoms): 10 s (324 k-points) and 15 s (675 k-points) on 16 vCPUs (AMD EPYC).", "r²SCAN single point (12 atoms, 324 k-points): 14 s on 16 vCPUs (AMD EPYC).", "Together these used 10 vCPU-minutes."]}}